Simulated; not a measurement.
{"formula": "Sc6Sn2P", "space_group": "P-62m", "property": "plasma frequency and Fermi velocity", "method": {"name": "r²SCAN", "program": "The DFT code and BoltzTraP2 26.3.1", "known_error": "In our tests on 28 metals, its plasma frequencies missed the measured ones by 13% in the median and were mostly too high, most of all in the magnets Fe and FeSn, at 1.7 and 2.6 times the measured."}, "notes": ["BoltzTraP2 interpolated the bands from 108 irreducible k-points. The sums over the Fermi surface are at 300 K, without spin–orbit coupling. The plasma frequency is Drude's, unscreened. All electrons are taken to have one mean free path λ, which isn't calculated. Correlations that make electrons heavier are left out.", "These are the figures of the magnetic order that is given, and can change much with that order.", "The remaining notes are on the crystal's structure and ground state.", "r²SCAN can give a metal moments that are too large, or that the real one lacks, and can choose the wrong order."], "values": {"plasma_frequency_eV": 2.15, "rms_fermi_velocity_1e5_m_per_s": 2.12, "resistivity_times_mean_free_path_1e-16_ohm_m2": 25.3, "lowest_plasma_frequency_eV": 1.72, "highest_plasma_frequency_eV": 2.82, "resistivity_times_mean_free_path_along_best_axis_1e-16_ohm_m2": 15.8, "resistivity_times_mean_free_path_along_worst_axis_1e-16_ohm_m2": 36.3, "spin_polarisation_of_current_percent": 34}, "structure": {"cell": {"a": 7.666, "c": 3.861}, "sites": [["Sc", "3f", 0.2444, 0, 0], ["Sc", "3g", 0.6054, 0, 0.5], ["Sn", "2c", "1/3", "2/3", 0], ["P", "1b", 0, 0, 0.5]], "relaxed_in": "r²SCAN", "starting_structure": "a calculated one from the Alexandria database"}, "ground_state": {"method": "r²SCAN", "program": "dft", "energy_above_hull_meV_per_atom": 32, "magnetic_order": "ferromagnetic"}, "notes_on_the_results": {"notes": ["The plasma frequency is 1.72 eV in the ab plane and 2.82 along c, with a root mean square of 2.15.", "The resistivity times λ is 36.3 × 10⁻¹⁶ Ω m² in the ab plane and 15.8 along c, with a harmonic mean of 25.3.", "The mean plasma frequency is 1.76 eV for the majority spin and 1.23 eV for the minority spin, which add in squares. In these sums the two spins have 0.28 and 0.58 states per eV and atom, with root-mean-square velocities of 3.05 and 1.48 × 10⁵ m/s. With one relaxation time, the current's spin polarisation is 34%, in favour of the majority spin."]}, "run_times": {"this_property": ["r²SCAN single point with band energies, 3 runs (9 atoms, 624 k-points, spin-polarised): from 22 s (bands at 49 k-points) to 43 s (bands at 320 k-points) on 16 vCPUs (AMD EPYC), summing to 93 s.", "BoltzTraP2, band interpolation and Boltzmann transport, 2 runs (9 atoms, 15 bands): 3 s (49 irreducible k-points) and 4 s (108 irreducible k-points) on 4 vCPUs (AMD EPYC).", "Together these used 25 vCPU-minutes."]}}